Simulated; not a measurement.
{"formula": "Nb3VSe8", "space_group": "R-3m", "property": "altermagnetism and spin splitting", "method": {"name": "r²SCAN+rVV10", "program": "dft", "known_error": "Its classing of a given order agreed with a second analysis for all 137 antiferromagnets in our tests, so it is as sure as the calculated order and structure."}, "notes": ["The remaining notes are on the crystal's structure and ground state.", "Without a U, r²SCAN+rVV10 can turn an insulating sulfide or selenide with moments into a metal, as r²SCAN did GaV₄S₈ in our tests, though most such metals had no gap in HSE06 either.", "r²SCAN+rVV10 can give a metal moments that are too large, or that the real one lacks, and can choose the wrong order."], "values": {"is_altermagnet": false, "largest_spin_moment_within_a_sphere_μB": 1.73}, "structure": {"cell": {"a": 6.963, "c": 19.229}, "sites": [["Nb", "9d", 0.5, 0, 0.5], ["V", "3b", 0, 0, 0.5], ["Se", "6c", 0, 0, 0.2524], ["Se", "18h", 0.164, 0.836, 0.5837]], "relaxed_in": "r²SCAN+rVV10", "starting_structure": "a calculated one from the Alexandria database"}, "ground_state": {"method": "r²SCAN+rVV10", "program": "dft", "energy_above_hull_meV_per_atom": 37, "magnetic_order": "antiferromagnetic"}, "notes_on_the_results": {"notes": ["In the calculated order, spins are opposed in 2/3 of the V–V pairs at 6.96 Å and in 2/3 at 7.57 Å. The real crystal's pattern can be another.", "It isn't an altermagnet, since a translation takes one spin's atoms to the other's, which makes the two spins' bands the same at every k-point. None of the orders that were searched is one."]}}